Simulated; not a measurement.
{"material": "amorphous Zr₅₉Y₃₅Ti₆ oxide", "nominal_atomic_percent": {"O": 64.6, "Ti": 2.12, "Y": 12.39, "Zr": 20.88}, "how_its_cells_were_made": "The learned potential PET-MAD-S 1.6 cooled 6 melts of about 97 atoms (starting temperature 3600 to 4500 K) at 85 to 300 K/ps, with its pressure corrected to DFT's, to 45% of their starting temperature, and then to 300 K in a few ps. VASP, in r²SCAN+rVV10 without spin, then relaxed each glass's atoms and volume at 0 K. Springs kept the hot anions from pairing. So fast a quench leaves more disorder than a real glass has, and the composition may really crystallise or unmix.", "remarks": ["Some of these results are doubtful; see the notes after them."], "cell": "Number 1 of 5. One cell's values scatter about the glass's.", "atoms_in_the_cell": {"O": 64, "Ti": 2, "Y": 12, "Zr": 21}, "structure": {"method": "A learned potential's quench, last relaxed in r²SCAN+rVV10 by our DFT code.", "cubic_cell_side_angstrom": 10.958, "positions_angstrom": {"O": [[3.33, 6.51, 3.43], [10.38, 10.59, 4.25], [8.34, 10.15, 6.43], [9.96, 2.98, 2.06], [0.79, 4.61, 3.18], [4.29, 6.31, 6.55], [5.38, 4.73, 2.71], [9.35, 10.38, 9.15], [6.08, 10.31, 4.63], [10.46, 5.37, 5.42], [1.56, 10.12, 9.0], [1.67, 6.48, 6.81], [9.81, 5.02, 8.34], [6.88, 2.06, 0.81], [10.93, 7.97, 0.12], [7.14, 4.51, 7.69], [3.01, 1.48, 8.57], [7.87, 4.05, 2.64], [8.13, 1.27, 3.36], [7.27, 1.87, 6.0], [4.19, 10.16, 8.21], [2.3, 4.62, 10.84], [4.48, 1.02, 6.2], [5.1, 7.3, 9.29], [5.44, 7.28, 1.19], [7.93, 9.08, 3.23], [3.14, 3.39, 2.27], [9.29, 2.05, 10.24], [8.37, 7.41, 6.35], [2.11, 9.95, 0.48], [10.27, 7.84, 8.44], [6.29, 6.87, 4.25], [6.25, 1.59, 8.55], [0.54, 10.65, 6.63], [1.7, 3.97, 8.18], [6.86, 9.74, 8.97], [9.37, 6.34, 2.9], [2.76, 4.5, 5.34], [10.3, 4.41, 10.84], [7.63, 5.07, 0.05], [3.86, 1.68, 0.07], [3.17, 9.62, 3.81], [7.18, 10.14, 0.7], [4.86, 4.14, 10.9], [0.87, 8.34, 3.12], [0.33, 8.21, 5.6], [4.94, 10.68, 2.28], [5.88, 8.65, 6.63], [2.62, 7.34, 0.7], [2.39, 7.71, 8.89], [4.36, 4.14, 8.18], [7.68, 7.23, 9.16], [9.99, 10.7, 1.33], [1.09, 2.2, 10.25], [8.21, 4.31, 5.13], [5.41, 1.88, 3.35], [2.31, 0.79, 5.01], [10.2, 2.02, 7.61], [10.5, 2.25, 4.73], [2.7, 9.18, 6.42], [8.18, 7.65, 0.74], [4.68, 9.57, 10.82], [1.16, 1.55, 2.49], [5.47, 3.8, 5.32]], "Ti": [[2.76, 5.1, 7.05], [1.67, 8.31, 10.55]], "Y": [[9.49, 6.43, 10.21], [7.57, 0.63, 10.05], [6.1, 5.4, 9.4], [1.24, 6.46, 4.47], [9.86, 8.51, 2.08], [7.17, 6.21, 2.17], [1.78, 2.82, 4.2], [3.71, 5.57, 1.35], [6.17, 10.86, 7.03], [3.73, 8.84, 1.86], [10.95, 0.2, 10.33], [1.04, 3.44, 1.19]], "Zr": [[10.23, 1.06, 2.83], [7.01, 2.89, 4.21], [8.87, 5.48, 6.65], [4.91, 2.7, 1.47], [7.2, 8.5, 5.06], [6.92, 10.78, 2.57], [4.72, 5.58, 4.54], [6.47, 8.43, 10.65], [4.29, 0.26, 4.22], [8.51, 8.84, 8.09], [10.77, 3.34, 9.0], [2.66, 0.23, 7.08], [3.16, 3.25, 9.66], [3.42, 10.86, 10.06], [8.51, 3.38, 0.68], [0.97, 8.42, 7.49], [5.93, 3.03, 7.17], [9.84, 0.79, 6.1], [1.23, 9.7, 4.6], [9.72, 4.53, 3.66], [4.24, 8.07, 7.69]]}}, "density": {"method": "The volume that VASP's r²SCAN+rVV10 gave after the learned potential's quench.", "known_error": "It was 4% from the measured density (root mean square) in 45 oxide glasses and dense films.", "g_per_cm3": 5.18}, "thermal_conductivity": {"method": "Calculated by the harmonic theory of Allen and Feldman, in r²SCAN+rVV10 without spin, by our plane-wave PAW DFT code. That relaxed the cell's atoms again at its volume, to 0.003 eV/Å, and found its force constants by perturbation theory, at 500 eV and Γ. They were interpolated to 4×4×4 wavevectors, with the long-ranged forces of the Born charges. A mode's diffusivity sums its couplings to the others by the heat flux, and we gave that sum's delta function a Gaussian's standard deviation of 1.1 meV, which is four spacings of the lower half of the modes. The modes have Bose–Einstein statistics, and the structure is frozen at every temperature. Anharmonicity, the long free paths of sound waves, any electrons' heat and a film's interfaces are left out.", "known_error": "It usually reads low, and it failed its check on films. For about 55 bulk oxide glasses at room temperature, it gave a median 0.8 of the measured value, and 0.65 to 1.1 for eight in ten. About a quarter of those were measured as diffusivities, which we multiplied by our own heat capacities. For 19 oxide and nitride films the median was 0.8 too, but that range was 0.5 to 1.6, and it predicted the changes between one laboratory's films no better than assuming none. In–Zn and In–Ga–Zn oxides read 0.45 to 0.75, and no oxide of Hf or Zr could be checked. Other temperatures are nearly unchecked, and the cold values can be much lower still, as Si₃N₄'s was at 100 K.", "at_300_k_w_per_m_k": 0.979, "along_x_y_and_z_at_300_k_w_per_m_k": [0.921, 0.954, 1.06], "by_temperature_w_per_m_k": {"100 K": 0.492, "150 K": 0.688, "200 K": 0.823, "250 K": 0.915, "300 K": 0.979, "400 K": 1.06, "500 K": 1.1, "600 K": 1.12}}, "dielectric_response": {"method": "Perturbation theory in r²SCAN+rVV10 by our DFT code, on a shifted 2×2×2 mesh, with the ions' part from the harmonic modes at Γ. One soft mode can dominate that part in a cell.", "known_error": "These weren't themselves checked against measurements. In 356 oxide cells both constants were a median 2% above those of a method in VASP, whose static constant erred by about 25% against measured oxides. That one was 1.6 to 1.8 times too high for five of nine films with much La or Zr, and only 0.4 to 0.6 of the four highest measured constants, those of Nb₂O₅, SrTa₂O₆, LaLuO₃ and a bismuth borate.", "electronic_dielectric_constant": 4.35, "static_dielectric_constant": 19.8, "mean_born_charges_e": {"O": -2.51, "Ti": 4.29, "Y": 3.9, "Zr": 5.02}}, "notes_on_the_results": {"remarks": ["2 of the 6 melts showed Bragg peaks at first, and ended amorphous only when cooled again, faster.", "1 of the 6 melts ended with crystallites or stacked layers, and is left out."]}, "run_times": ["r²SCAN+rVV10 relaxation, perturbation theory with a field and Allen–Feldman sums in our DFT code (99 atoms): 601 s on 16 vCPUs (AMD EPYC)."]}